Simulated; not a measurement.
{"formula": "Be4B", "space_group": "P4/nmm", "property": "the elastic constants, and the bulk, shear and Young's moduli", "method": {"name": "small strains, starting from the crystal as relaxed in vdW-DF3-opt2", "program": "VASP 6.6.1", "run_in": "vdW-DF3-opt2", "as_run": ["VASP strained the relaxed crystal, in vdW-DF3-opt2."], "in_general": "The cell is strained slightly along each independent direction, its atoms are relaxed, and the elastic constants are read from the stresses, in the ground state's own method and magnetic order. The moduli are Hill's means for a dense polycrystal at 0 K. They say how a perfect crystal gives at first, and nothing of when it yields or breaks. Our DFT code, VASP or ABINIT gives the forces and stresses, and our own scripts fit the constants to them. Outside our DFT code they also relax the atoms, and they correct VASP's stress for its cutoff."}, "notes": ["VASP strained the relaxed crystal, in vdW-DF3-opt2."], "values": {"bulk_modulus_in_GPa": 141, "shear_modulus_in_GPa": 151, "Young's_modulus_in_GPa": 333}, "structure": {"origin_choice": 2, "cell": {"a": 3.335, "c": 6.988}, "sites": [["Be", "2a", 0.75, 0.25, 0], ["Be", "2c", 0.25, 0.25, 0.4812], ["Be", "4f", 0.75, 0.25, 0.3047], ["B", "2c", 0.25, 0.25, 0.1689]], "relaxed_in": "vdW-DF3-opt2", "starting_structure": "a measured one from the Crystallography Open Database"}, "notes_on_the_results": {"notes": ["Elastic constants in GPa (atoms relaxed under strains of about 2%, x along a and y in the plane of a and b): C₁₁ = 376, C₁₂ = −13.3, C₁₃ = 58.2, C₃₃ = 307, C₄₄ = 175, C₆₆ = 107.", "A polycrystal, by Hill's mean: bulk modulus 141 GPa, shear modulus 151 GPa, Young's modulus 333 GPa, Poisson's ratio 0.10."]}, "run_times": {"this_calculation": ["The learned potential PET-OMat, finite-difference Hessian to precondition DFT's relaxation, 4 runs (10 atoms): 10 to 11 s each on 4 vCPUs (AMD EPYC), summing to 43 s.", "VASP, vdW-DF3-opt2 relaxation in a fixed cell for the elastic constants, 4 runs (10 atoms, 2,601 k-points, 3 steps): 3.0 to 7.8 min each on 16 vCPUs (AMD EPYC), summing to 21 min.", "Together these used 5.7 vCPU-hours."]}}